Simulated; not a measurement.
{"formula": "Mg3ZnO4", "space_group": "Cm", "property": "vacancy", "of": {"defect": "Zn vacancy", "charge": 0}, "method": {"name": "r²SCAN supercell, relaxed in a fixed cell", "program": "dft", "known_error": "In 25 pure metals the vacancy's energy was 0.3 eV from the measured one on average and up to 1.1 eV off, and five vacancies other than O's in compounds with a gap were 0.2 to 1.1 eV too low; no alloy or metallic compound was checked, and of magnetic compounds only two oxides, whose O vacancies were 0.3 and 0.9 eV too high."}, "notes": ["It is in a supercell of 80 atoms that repeats every 10.0 Å.", "In the compound the chemical potential of Zn is at most its element's, and wherever it is lower, the vacancy costs less by as much.", "Only the neutral defect was calculated, though in a crystal with a gap a charged one may cost less.", "The remaining notes are on the crystal's structure and ground state.", "The gap in r²SCAN is typically 20 to 30% too narrow, by our tests."], "caution": "Some of these results are doubtful; see the notes after them.", "structure": {"cell": {"a": 11.656, "b": 3.274, "c": 5.655, "beta": 119}, "sites": [["Mg", "2a", 0, 0, 0], ["Mg", "2a", 0.2488, 0, 0.915], ["Mg", "2a", 0.498, 0, 0.5028], ["Zn", "2a", 0.7461, 0, 0.4172], ["O", "2a", 0.0554, 0, 0.723], ["O", "2a", 0.3032, 0, 0.3046], ["O", "2a", 0.5503, 0, 0.2197], ["O", "2a", 0.8053, 0, 0.8086]], "relaxed_in": "r²SCAN", "starting_structure": "an ordered model of a disordered alloy, made by putting other elements into a structure from the Materials Project or the Crystallography Open Database and relaxing it with the learned potential PET-OMat"}, "values": {"formation_energy_with_its_atom_put_in_its_element_eV": 6.77, "the_same_with_no_atom_moved_eV": 7.27, "element_as": "hcp Zn (space group P6_3/mmc)", "change_of_net_moment_muB": 2.0}, "ground_state": {"method": "r²SCAN", "program": "dft", "energy_above_hull_meV_per_atom": 82, "magnetic_order": "none"}, "notes_on_the_results": {"notes": ["Relaxing moves the nearest atoms: 4 O by 0.21 to 0.32 Å outwards. The only distance that shortens by 0.4 Å or more, to under 3.6 Å, is Mg–O, from 3.07 to 2.66 Å.", "The crystal's gap in r²SCAN is 3.21 eV, and the vacancy leaves 2.0 empty states in it, about 0.3 eV above the valence band. Its filled levels lie up to about 0.2 eV above the valence band.", "Many real oxides, nitrides and halides trap a hole on one or two anions beside a cation's vacancy, and a functional without exact exchange tends to spread it. So such a vacancy's empty levels may lie much deeper in the gap, and nothing here shows that it is a shallow acceptor.", "A learned potential (PET-OMat) gave DFT its first guess, and found no other low minimum by pushing the atoms around this vacancy. From the undistorted crystal, DFT reached the same energy. Four further starting structures for DFT had a new bond between two of the vacancy's anions. Those gave no clearly lower form. Also relaxed: the same site from a starting structure with bonded anions, 0.96 eV higher (its largest move is O's 0.92 Å, its shortest new contact is O–O at 1.51 Å and its highest filled level lies about 0.8 eV above the valence band); the same site from a starting structure with bonded anions, 1.12 eV higher (its largest move is O's 1.14 Å, its shortest new contact is O–O at 1.53 Å and its highest filled level lies about 0.5 eV above the valence band); the same site from a starting structure with bonded anions, 1.29 eV higher (its largest move is O's 1.17 Å, its shortest new contact is O–O at 1.54 Å and its highest filled level lies about 0.6 eV above the valence band); the same site from a starting structure with bonded anions, 1.43 eV higher.", "The remaining notes are on the crystal's structure and ground state.", "Another structure of this formula, one from the Materials Project in space group Pm-3m, lies 60 meV per atom below the crystal."]}, "run_times": {"this_property": ["The learned potential PET-OMat, relaxations of a supercell with a vacancy (79 atoms, 1 defect position): 45 s on 16 vCPUs (AMD EPYC).", "r²SCAN relaxation in a fixed cell, 9 runs (9 k-points): from 23 s (79 atoms, 7 steps) to 92 s (79 atoms, spin-polarised, 6 steps) on 16 vCPUs (AMD EPYC), summing to 7.8 min.", "r²SCAN single point, 18 runs (79 atoms, spin-polarised): from 34 s (9 k-points) to 98 s (3×3×3 k-mesh) on 16 vCPUs (AMD EPYC), summing to 15 min.", "r²SCAN single point, 2 runs (8 atoms): 7 s (90 k-points) and 11 s (270 k-points) on 4 vCPUs (AMD EPYC).", "Together these used 6.2 vCPU-hours.", "Its runs, timed or not, include those on the perfect crystal, but not any shared ones behind its element's energy."]}}